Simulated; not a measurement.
{"formula": "BaMg3Ag", "space_group": "P2_1/m", "property": "orbital make-up of the electronic states", "method": {"name": "r²SCAN, with Löwdin's projections of the states", "program": "our DFT code", "known_error": "In our tests on 61 crystals, our DFT code and VASP agreed within 0.05 eV on a centre and 1 point on a share nine times in ten, but another choice of orbitals often changes a share by 10 to 60% of itself, and typically moves a centre by 0.1 eV, or by 0.3 for an early metal's d and 0.7 for a metal's p."}, "notes": ["Our DFT code projects the states on free atoms' orbitals, made orthogonal by Löwdin's method, and our own script averages over energy, so counts and shares are approximate.", "A shell's centre is the mean energy of the middle 80% of its filled states, over all its element's atoms, and its marks are the means around their 10% and 90% points. Its count includes its share of the bonds, so a formally empty shell has one too.", "Energies are from the Fermi level, and states are counted down to −12 eV, or −17 for Ba 5p. A shell may have gaps between its marks, so its centre is a mean and needn't be a level. Weight in a distant band can pull a mark far out, and the centre too.", "Densities of states are of both spins, and are converged to about 5%, except beside narrow peaks and in dips. Those at the Fermi level are averaged over about 0.1 eV, so beside a steep edge they take in its tail.", "The empty d shell of Ba is projected on for the shares, and not for the counts.", "The d shell of Ba is wide enough to take in part of the neighbours' states, so its weight at the Fermi level can be too high.", "These states are calculated without spin–orbit coupling, which would split Ba 5p."], "caution": "Some of these results are doubtful; see the notes after them.", "structure": {"cell": {"a": 6.114, "b": 6.303, "c": 7.798, "beta": 112.69}, "sites": [["Ba", "2e", 0.1985, 0.25, 0.1434], ["Mg", "2e", 0.6654, 0.25, 0.6149], ["Mg", "4f", 0.2264, 0.0083, 0.6869], ["Ag", "2e", 0.603, 0.25, 0.9656]], "relaxed_in": "r²SCAN", "starting_structure": "a calculated one from the Alexandria database"}, "values": {"filled_shells": {"Ba 5p": {"electrons_per_atom": 6.0, "centre_eV": -14.04, "lower_mark_eV": -14.2, "upper_mark_eV": -13.9}, "Ag 4d": {"electrons_per_atom": 9.9, "centre_eV": -5.17, "lower_mark_eV": -5.4, "upper_mark_eV": -4.8}}, "states_at_the_fermi_level_per_eV_per_atom": 0.48, "mean_states_per_eV_per_atom_in_ranges_from_the_fermi_level": {"−1.5 to 0 eV": 0.45, "−0.3 to 0 eV": 0.5, "0 to 0.3 eV": 0.56, "0 to 1.5 eV": 0.57}, "shares_at_the_fermi_level_percent": {"Ba 5d": 36, "Ag 4d": 1, "the rest": 63}, "states_at_the_fermi_level_per_eV_per_atom_of_its_element": {"Ba 5d": 0.86, "Ag 4d": 0.024}}, "ground_state": {"method": "r²SCAN", "program": "our DFT code", "energy_above_hull_meV_per_atom": 59, "magnetic_order": "none"}, "notes_on_the_results": {"notes": ["Within 1.5 eV of the Fermi level the density of states, per eV and atom and averaged over about 0.1 eV, is highest (0.63) at +1.15 eV. Within 1.5 eV of the Fermi level it is lowest (0.29) at −1.35 eV.", "The rest of the states lies in shells that aren't named, such as most elements' outer s, or in no orbital, as between the atoms. At the Fermi level it is so large that the named shells are a poor description. Most metals' empty p shells aren't projected on, so their neighbours' counts and shares take in part of that weight."]}, "run_times": {"this_property": ["Our DFT code, r²SCAN single point with density of states, 2 runs (10 atoms, 210 k-points, 1,188-point k-mesh for the density of states): 45 to 46 s each on 16 vCPUs (AMD EPYC).", "Of these, the runs added for the analysis of the shells (methods run: r²SCAN) used 12 vCPU-minutes.", "Of these, the runs added for the analysis of the Fermi level (methods run: r²SCAN) used 12 vCPU-minutes.", "A calculation may also rest on runs that weren't added for it."]}}